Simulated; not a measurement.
{"formula": "Na2As2Se5", "space_group": "C2/m", "property": "refractive index and optical absorption", "method": {"name": "r²SCAN+rVV10 by independent particles, moved to HSE06's gap, without excitons, local fields, phonons or spin–orbit coupling", "program": "dft", "known_error": "In our tests on 54 crystals with direct gaps over 1.2 eV, it missed the refractive index measured below the gap by 3% on average, while Abbe numbers were about a quarter too high, and absorption near the edge was often only half the measured."}, "notes": ["Coordinates of k are in the reciprocal axes of the conventional cell."], "caution": "Some of these results are doubtful; see the notes after them.", "values": {"refractive_index_at_long_wavelengths": 4.67, "electronic_permittivity": 26.0, "refractive_index_at_589_nm": 3.0, "refractive_index_at_589_nm_by_polarisation": {"along b": 0.97, "at 9° from c": 3.06, "nearly perpendicular to the bc plane": 4.99}, "birefringence_at_long_wavelengths": 4.668, "birefringence_at_589_nm": 4.019, "abbe_number": null, "onset_of_direct_absorption_at_1_per_μm_eV": 0.67, "onset_above_band_gap_eV": 0.06, "onset_of_direct_absorption_at_10_per_μm_eV": 0.67, "direct_absorption_at_589_nm_per_μm": 31, "efficiency_of_an_ideal_solar_cell_0.5_μm_thick_by_direct_absorption_percent": 19.3}, "structure": {"cell": {"a": 15.722, "b": 5.375, "c": 5.784, "beta": 105.99}, "sites": [["Na", "4i", 0.4027, 0, 0.1115], ["As", "4i", 0.1771, 0, 0.3701], ["Se", "2a", 0, 0, 0], ["Se", "4i", 0.1663, 0, 0.9574], ["Se", "4i", 0.3401, 0, 0.5596]], "relaxed_in": "r²SCAN+rVV10", "starting_structure": "a calculated one from the Alexandria database"}, "ground_state": {"method": "r²SCAN+rVV10", "program": "dft", "energy_above_hull_meV_per_atom": 106, "magnetic_order": "none"}, "notes_on_the_results": {"notes": ["Every transition is moved up by 0.21 eV, which makes the least direct gap 0.67 eV, as in HSE06. The band gap in HSE06 is 0.61 eV, and without phonons nothing is absorbed between the two.", "The transition across r²SCAN+rVV10's least direct gap, at a point near k = (0.27, 0.42, −0.47), is allowed: its Kane energy 2|p|²/m is 6.24 eV, as a mean over polarisations.", "Some polarisation reaches 1 per μm at 0.67 eV, and at 1.54 eV all of them do, a spread of 0.87 eV. The first polarisation lies along b and the last nearly perpendicular to the bc plane, 90° apart.", "Up to 8 eV, the mean ε₂, smoothed by 0.1 eV, has peaks of 34 at 0.8 eV, 13 at 3.0 eV and 4.7 at 7.4 eV.", "Light of 589 nm lies above the direct gap, so the index there is the real part of a complex one, which we haven't tested and which can change fast with the wavelength. The mean index rises by 0.0404 from 656 to 486 nm, for an Abbe number of 49.8, which doesn't count, since the crystal absorbs at or near those wavelengths.", "The mean indices, the absorption, its onsets and the efficiency are from n and k averaged over the three principal polarisations, whose permittivities are the eigenvalues of the complex tensor. The electronic permittivity is the mean of those eigenvalues in the static limit, and so needn't be the mean index squared. At 589 nm the three polarisations have indices of 0.97, 3.06 and 4.99, and coefficients 4πk/λ of 81, 3.8 and 7.2 per μm. The onsets that are given for single polarisations are for linear ones, which needn't be these. Where the polarisations differ much, a real film or powder can be far from their mean, depending on its grains' size and orientation. For the first polarisation, ε₁ is negative, and a flat face would reflect 79% of the light, so the coefficient says how fast light dies away inside the crystal, and not how much of a beam is absorbed. Strong transitions at lower photon energies push at least one polarisation's ε₁ near or below zero there. Local fields and those transitions' lifetimes would move and weaken that resonance, so the values at this wavelength are only rough.", "Sunlight (AM1.5G) offers 61.7 mA/cm² above the band gap of 0.61 eV, of which a film 500 nm thick on a mirror, with no reflection at its front, absorbs 61.1 by direct transitions. With only the radiative loss of a perfect absorber with that gap, a film's efficiency would be 19.3%.", "The onsets share the error of HSE06's gap. In our tests on 27 semiconductors to which it gave under 1 eV, HSE06 missed the measured gap by 0.2 eV on average.", "The remaining notes are on the crystal's structure and ground state.", "In r²SCAN+rVV10, a gap as narrow as this crystal's is often half the real one, or less."]}, "run_times": {"this_property": ["HSE06 single point with band energies (9 atoms, 60 k-points, bands at 8 k-points): 44 s on 16 vCPUs (Intel Xeon).", "r²SCAN+rVV10 single point with independent-particle optics (9 atoms, 147 k-points, 107 bands, k·p interpolation between the k-points): 2.3 min on 4 vCPUs (Intel Xeon).", "r²SCAN+rVV10 single point with independent-particle optics (9 atoms, 147 k-points, 1 k-point for the optics, 12 empty bands): 72 s on 4 vCPUs (Intel Xeon).", "Together these used 26 vCPU-minutes."]}}